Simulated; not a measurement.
{"formula": "Ca4PrO(BO3)3", "space_group": "Cm", "property": "large polarons", "method": {"name": "r²SCAN, by Fröhlich's model and Feynman's solution of it, from the band masses, the Born charges and the vibrations at Γ", "program": "our DFT code", "known_error": "In our tests on six simple semiconductors and halides, the electrons' coupling lay within 20% of the value that follows from measurements in five (listed by Devreese, arXiv:cond-mat/0004497) and was half of it in CuCl (whose measured phonon we took from memory), and holes, edges of d or f bands and compounds of Pb, Bi or Po weren't tested; none of those tests used our PAW files with 4f in the core."}, "notes": ["With 4f held in the core, the band edges are those of the other electrons, and the real crystal may have a 4f level between them.", "Masses are in electron masses, at the polar phonons' energy from each band edge, and α is the Fröhlich coupling. The model leaves out short-range forces, which can trap a carrier whatever its α.", "Here k is in the reciprocal vectors of the cell that is given.", "The remaining notes are on the crystal's structure and ground state.", "Pr is calculated as trivalent, with its 4f electrons held in the core, so their moment and levels are left out. Its PAW file is pslibrary's, regenerated with an added f projector that was set by agreement with VASP.", "Pr's filled 4f level can really lie above the anions' bands, and narrow the gap greatly.", "The gap in r²SCAN is usually too narrow, unless a real 4f level lies inside it."], "caution": "Some of these results are doubtful; see the notes after them.", "values": {"electron_frohlich_coupling": null, "electron_polaron_binding_meV": null, "electron_polaron_mass_m_e": null, "hole_frohlich_coupling": null, "hole_polaron_binding_meV": null, "hole_polaron_mass_m_e": null, "mean_longitudinal_polar_phonon_meV": null}, "structure": {"cell": {"a": 8.139, "b": 16.001, "c": 3.617, "beta": 101.4}, "sites": [["Ca", "4b", 0, 0.1139, 0], ["Ca", "4b", 0.1275, 0.3184, 0.336], ["Pr", "2a", 0.3548, 0, 0.6662], ["B", "2a", 0.7399, 0, 0.3753], ["B", "4b", 0.3122, 0.1953, 0.7572], ["O", "2a", 0.1744, 0, 0.0841], ["O", "2a", 0.5671, 0, 0.277], ["O", "4b", 0.1587, 0.8308, 0.5583], ["O", "4b", 0.325, 0.4251, 0.4242], ["O", "4b", 0.3237, 0.27, 0.9473], ["O", "4b", 0.4537, 0.1467, 0.7606]], "relaxed_in": "r²SCAN", "starting_structure": "a measured one from the Crystallography Open Database"}, "ground_state": {"method": "r²SCAN", "program": "our DFT code", "energy_above_hull_meV_per_atom": 0, "magnetic_order_without_4f_moments": "none"}, "notes_on_the_results": {"notes": ["A vibration at Γ is too near zero to tell whether the crystal would distort. It lies at 22i cm⁻¹, and its kinetic energy is 52% O, 24% Ca and 24% Pr.", "ε∞ is 3.05. What follows is for the undistorted crystal, and leaves out any vibration that stays imaginary with the long wave's own field. By the others, 1/ε∞ − 1/ε₀, as a mean over directions, is 0.235. The longitudinal polar modes that screen most lie between 29 and 164 meV. One mean stands for them only roughly. Of all this, only ε∞ counts as a value.", "Electrons, at Γ: the conductivity mass is 0.19, and α uses ⟨√m⟩² = 1.1. Summed over the polar modes, α is 3.89, and with a mean phonon of 60 meV the length √(ħ/2mω) is 7.5 Å. The polaron is bound by 247 meV, and its mass is 0.30. With the band's anisotropy, the coupling is taken to add to the polaron's mass as α = 2.28 would in a round band. By direction and band, the masses run from about 0.46 to 20 or more, so one mass stands for them only roughly. None of these numbers for the electrons counts as a value, since the crystal may distort, and since in some directions their band turns back short of the energy at which its mass is fitted, which can make the conductivity mass several times too light, and since in r²SCAN another valley at a point near k = (0.4, 0.04, 0), or a flat stretch of the band, lies within 0.05 eV of their edge, and the model leaves that out.", "Holes, at Γ: the conductivity mass is 2.4, and α uses ⟨√m⟩² = 2.5. Summed over the polar modes, α is 5.92, and with a mean phonon of 59 meV the length √(ħ/2mω) is 5.1 Å. The polaron is bound by 389 meV, and its mass is 24. With the band's anisotropy, the coupling is taken to add to the polaron's mass as α = 6.55 would in a round band. By direction and band, the masses run from about 1.7 to 5.7 or more, so one mass stands for them only roughly. The polaron's binding and mass are unsure, since so strongly coupled a carrier may well trap itself and hop, which a large polaron's model doesn't describe. None of these numbers for the holes counts as a value, since the crystal may distort."]}, "run_times": {"this_property": ["Our DFT code, r²SCAN DFPT Γ-point phonons, permittivity and Born charges with their ground state (18 atoms, 48 k-points): 6.5 min on 16 vCPUs (AMD EPYC).", "Our DFT code, r²SCAN single point with band energies (18 atoms, 48 k-points, bands at 105 k-points): 18 s on 16 vCPUs (AMD EPYC).", "Our DFT code, r²SCAN single point with band energies, 2 runs (18 atoms, 48 k-points, bands at 15 k-points): 16 to 18 s each on 4 vCPUs (AMD EPYC).", "Together these used 1.9 vCPU-hours."]}}